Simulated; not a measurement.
{"formula": "Ni2ZrGa", "space_group": "Fm-3m", "property": "Raman spectrum", "method": {"name": "harmonic modes at Γ, from force constants by perturbation theory in r²SCAN", "program": "The DFT code, with our own scripts for the modes and their symmetries", "known_error": "In our tests on 8 metals, half of 23 measured Raman lines were met within 2.1%, but three were 13 to 15% off."}, "notes": ["The lines' areas aren't calculated.", "The k-points can move a metal's low modes far: in our tests a denser mesh raised one by half in one metal, and made a large imaginary one real in another.", "The remaining notes are on the crystal's structure and ground state.", "A real form can lie above another if it is made at high pressure or temperature. DFT can also misrank two forms, as r²SCAN puts rutile above anatase, and hcp Co above bcc."], "caution": "Some of these results are doubtful; see the notes after them.", "structure": {"cell": {"a": 6.063}, "sites": [["Ni", "8c", 0.25, 0.25, 0.25], ["Zr", "4a", 0, 0, 0], ["Ga", "4b", 0.5, 0.5, 0.5]], "relaxed_in": "r²SCAN", "starting_structure": "a measured one from the Crystallography Open Database"}, "values": {"lines_allowed_by_symmetry": 1, "strongest_line_cm-1": 74, "strongest_line_percent_of_area": null, "strongest_line_efficiency_1e-9_per_cm_per_sr": null, "total_efficiency_1e-9_per_cm_per_sr": null, "lines": [{"frequency_cm-1": 74, "symmetry": "T2g", "kinetic_energy_and_motion": "Ni 100%"}], "optical_modes_by_where_symmetry_allows_them": {"Raman": "T2g", "infrared": "2T1u"}}, "ground_state": {"method": "r²SCAN", "program": "dft", "energy_above_hull_meV_per_atom": 66, "magnetic_order": "none"}, "notes_on_the_results": {"notes": ["In r²SCAN the crystal has no gap, so any laser would be in resonance.", "A separate calculation of its harmonic spectrum, by frozen waves, found no imaginary mode at its own wavevectors.", "The remaining notes are on the crystal's structure and ground state.", "The crystal lies 66 meV per atom above another structure of this formula, one from OQMD in space group P6_3/mmc."]}, "run_times": {"this_property": ["r²SCAN DFPT Γ-point phonons with their ground state (4 atoms, 15×15×15 k-mesh): 1.8 min on 16 vCPUs (AMD EPYC)."]}}